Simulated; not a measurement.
{"formula": "NiVO3", "space_group": "P-1", "property": "magnetic ground state among collinear orders", "method": {"name": "r²SCAN+U (U = 2.4 eV on Ni and 1 eV on V)", "program": "dft", "known_error": "On oxides and halides with a U in our tests, it told rightly whether a magnet has a net moment or is an antiferromagnet in 158 of 184, missed measured ordered moments by 0.3 μB on average, and gave an order to 10 of 11 that really have none. Its competing phases and elements may have used one too. Put on one zero, their energies agreed within 0.13 meV per atom in nine of ten, but about one magnetic run in fifty ended in another state."}, "notes": ["The moments are spins alone, and a site's is that within a sphere whose radius is about 0.4 of its atom's shortest bond.", "A label such as O3 counts that element's sites, in the structure's order.", "In our tests on oxides, the gap in r²SCAN with a U missed measured ones by 0.5 eV on average, and was about as often too wide as too narrow."], "caution": "Some of these results are doubtful; see the notes after them.", "structure": {"cell": {"a": 4.896, "b": 4.982, "c": 5.366, "alpha": 62.64, "beta": 64.54, "gamma": 61.33}, "sites": [["Ni", "2i", 0.1519, 0.148, 0.0522], ["V", "2i", 0.3571, 0.3385, 0.4433], ["O", "2i", 0.0723, 0.4438, 0.2618], ["O", "2i", 0.265, 0.9367, 0.7364], ["O", "2i", 0.4596, 0.7284, 0.2599]], "relaxed_in": "r²SCAN+U (U = 2.4 eV on Ni and 1 eV on V)", "starting_structure": "a calculated one from the Materials Project"}, "values": {"magnetic_order": "antiferromagnetic", "kind_of_order_is_decided_in_this_method": true, "net_moment_μB_per_formula_unit": 0.0, "site_moments_μB": {"Ni": [1.65, -1.65], "V": [0.76, -0.76], "O3": [0.06, -0.06]}, "list_of_orders": [{"order": "the ground state's order (spins opposed in all of the Ni–V pairs at 2.78 Å, all of the V–V pairs at 2.88 Å, half of the Ni–Ni pairs at 2.90 Å, all of the Ni–V pairs at 3.61 Å, none at 3.64 Å, all at 3.69 Å, none at 3.70 Å and all at 3.79 Å)", "energy_meV_per_magnetic_atom": -25}, {"order": "spins opposed in none of the Ni–V pairs at 2.78 Å, none of the V–V pairs at 2.88 Å, half of the Ni–Ni pairs at 2.90 Å, none of the Ni–V pairs at 3.61 Å, half at 3.64 Å, all at 3.69 Å, none at 3.70 Å and none at 3.79 Å", "energy_meV_per_magnetic_atom": -22}, {"order": "spins opposed in none of the Ni–V pairs at 2.78 Å, all of the V–V pairs at 2.88 Å, half of the Ni–Ni pairs at 2.90 Å, all of the Ni–V pairs at 3.61 Å, none at 3.64 Å, all at 3.69 Å, all at 3.70 Å and none at 3.79 Å", "energy_meV_per_magnetic_atom": -17.7}, {"order": "Ni opposed to V (spins opposed in all of the Ni–V pairs at 2.78 Å, none of the V–V pairs at 2.88 Å, none of the Ni–Ni pairs at 2.90 Å, all of the Ni–V pairs at 3.61 Å, all at 3.64 Å, all at 3.69 Å, all at 3.70 Å and all at 3.79 Å)", "energy_meV_per_magnetic_atom": -5.4}, {"order": "parallel spins", "energy_meV_per_magnetic_atom": 0}]}, "ground_state": {"method": "r²SCAN+U", "program": "dft", "energy_above_hull_meV_per_atom": 12}, "notes_on_the_results": {"notes": ["By their coarse meshes of k-points, the list's energies can be several meV off.", "The crystal's relaxation began in space group P1 with 10 atoms in the primitive cell, and ended within 0.03 Å of the higher symmetry of space group P-1.", "Spins are opposed in all of the Ni–V pairs at 2.80 Å and in all of the V–V pairs at 2.83 Å. The spins form (1 1 −1) layers 1.2 Å apart, two up and two down.", "This is the lowest state found from 35 collinear starts. The list's distances and energies, per Ni or V atom, are from rougher runs with fewer k-points, on the structure relaxed from parallel spins. With the two compared states relaxed and with the full k-points, this state lies 31 meV per Ni or V atom below parallel spins. The list leaves out further states, from −17.2 up.", "The electrons with a U may settle in several states, and this is the lowest that a search found in this cell."]}}